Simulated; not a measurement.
{"formula": "K3Mo2Br9", "space_group": "P6_3/m", "property": "Bader charges", "method": {"name": "r²SCAN+U+rVV10 (U = 2.7 eV on Mo), with Bader's analysis of the density", "program": "our DFT code", "known_error": "In our tests on over 100 crystals, our DFT code's and VASP's mean charges of an element differed by 0.01 e in the median, and by about 0.3 e at most, in perchlorates, where our DFT code's match a calculation with all the electrons."}, "notes": ["A Bader charge is not an oxidation state: in a salt it's usually smaller, and in an alloy it also counts how the atoms share the space.", "Our own script averages the atoms' charges, and gives any maximum of the density on a bond between two like atoms of a non-metal or metalloid to those atoms.", "The remaining notes are on the crystal's structure and ground state.", "r²SCAN+U+rVV10 can choose the wrong magnetic order, or give one to a crystal that really has none."], "caution": "The crystal's structure or ground state is in some doubt; see the notes after the results.", "structure": {"cell": {"a": 7.373, "c": 18.609}, "sites": [["K", "2a", 0, 0, 0.25], ["K", "4f", "1/3", "2/3", 0.0567], ["Mo", "4f", "1/3", "2/3", 0.6623], ["Br", "6h", -0.0044, 0.4497, 0.25], ["Br", "12i", 0.1146, 0.3366, 0.5868]], "relaxed_in": "r²SCAN+U+rVV10 (U = 2.7 eV on Mo)", "starting_structure": "a measured one from the Crystallography Open Database"}, "values": {"mean_charges_e": {"K": 0.87, "Mo": 1.5, "Br": -0.62}, "mean_basin_volumes_Å3": {"K": 23.3, "Mo": 15.0, "Br": 37.5}}, "ground_state": {"method": "r²SCAN+U+rVV10", "program": "our DFT code", "energy_above_hull_meV_per_atom": 0, "magnetic_order": "antiferromagnetic"}, "notes_on_the_results": {"notes": ["The remaining notes are on the crystal's structure and ground state.", "The gap in r²SCAN+U+rVV10 may be too narrow, but a U on Mo or W can also open a gap in a crystal that is really a metal.", "A U works against bonds between atoms of Mo or W, and favours moments in their place: in our tests with r²SCAN, it removed the pairs of MoO₂'s measured structure, and took the real La₂Mo₂O₇ from 9 to 67 meV per atom above the hull. Here such atoms have moments and lie near enough to bond, so those moments, the structure and any gap may be false, and the crystal may seem more stable than it is."]}, "run_times": {"this_property": ["Our DFT code, r²SCAN+U+rVV10 single point with Bader charges (56 atoms, 24 k-points, spin-polarised): 3.5 min on 16 vCPUs (AMD EPYC)."]}}